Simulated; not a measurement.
{"property": "adsorption energy", "adsorbate": "OH", "adsorbate_name": "hydroxyl radical", "adsorbate_formula": "HO", "surface": "bare Cu₂O(111)", "series": ["Adsorption of OHx on bare Cu₂O(111), changing the number of H", "Adsorption of the radicals CH3, NH2, OH and F on bare Cu₂O(111), changing the element", "Adsorption of OH on bare oxides, changing the oxide"], "definition": "The energy of the slab with one adsorbate, less those of the relaxed clean slab and the free adsorbate, so that a negative one means binding. It has no zero-point, thermal or spin–orbit term.", "method": "Plane-wave PAW DFT, with a dipole correction and Gaussian smearing of 0.01 eV, extrapolated to none. r²SCAN+rVV10 relaxed the slabs at a cutoff of 570 eV with the Γ point. rev-vdW-DF2, RPBE-D3 and HSE06-D3 are self-consistent single points on those structures, at 510 eV. D3 is the dftd3 library's, with zero damping for RPBE and Becke–Johnson damping for HSE06. The free adsorbate is in a box, at Γ. The DFT code's cutoffs are the middle of a smooth edge, and its single points have its search for lower electronic states. Its runs with the adsorbate are spin-polarised, with the total moment held. This state may have a partly filled band, so it and the clean slab also had single points with a Γ-centred 3×3 mesh. Those move its energy in r²SCAN+rVV10 only by 0.01 eV (0% of the first value), and the first mesh's values are kept.", "slab": "The slab was cut from the bulk crystal, with 4 trilayers, of which the lowest 2 are held. Its back is bare and relaxed. Its cell has 32 O and 64 Cu, and one adsorbate on one side, which is 0.81 per nm².", "search": "The learned potential PET-MAD with D3 proposed poses from 80 starts and 24 further moves. DFT took a few steps in 10 trials, and went on to relax 4. The search was for the whole molecule, and didn't look for its reactions, whose products may lie much lower. Starts were put in contact, so a barrier may lie between the gas and a structure here.", "known_errors": "Against 25 measured energies of small molecules on bare MgO, TiO₂ and ZnO, r²SCAN+rVV10 passed our check. It missed them by 0.12 eV on average (20% of their mean), always binding too strongly, and changes between like cases by 0.08 eV (23%). The other methods' errors in the energies were 9% in rev-vdW-DF2, 17% in RPBE-D3, 24% in HSE06-D3 and 19% in ωB97M-V. None of those adsorbates was a radical or a reactive fragment, so this case counts as unchecked. In 76 adsorptions of molecules on silicon and, less often, its oxide and nitride, mostly weak ones, the mean differences from our values corrected to CCSD(T) were 8% (0.05 eV) for r²SCAN+rVV10, 10% for rev-vdW-DF2, 12% for ωB97M-V, 15% for RPBE-D3 and 17% for HSE06-D3. In 70 random cases, two searches that were at least as thorough as this one differed by over 0.05 eV in five (by up to 1.2 eV, or about 50%), and in a sixth only one of them found a minimum with the molecule whole. So a lower structure is missed in a few per cent or more. In 25 cases, 1.3 to 2 times the area moved the energy by 0.02 eV on average (1%), and 0.19 at most. In 27 cases on nine crystalline faces, a slab half as thick again moved it by 0.01 eV on average (1%) and 0.08 at most, but on rutile TiO₂(110) the thickness moved it by up to 0.3 eV (12%).", "notes": ["This is the stoichiometric face, whose singly bonded Cu have sunk sideways, 1.6 Å from their sites, and move easily. A face without them may be more stable, and wasn't tried.", "The energies here count from a higher, metastable form."], "doubts": ["Some of these results are doubtful; see the notes after them."], "adsorption_energy_eV": {"r²SCAN+rVV10": -3.2, "rev-vdW-DF2": -3.14, "RPBE-D3": -2.89, "HSE06-D3": -2.93}, "agreement": "The 4 functionals agree on the sign. They span 0.31 eV, or 10% of r²SCAN+rVV10's value.", "in_r²SCAN+rVV10": {"geometry": {"about": "A bond here is a distance within 0.4 Å of the sum of two covalent radii, or 0.3 Å with H.", "binding": "Its O is bonded to 2 Cu of the surface.", "bonds_to_the_surface": {"adsorbate O to surface Cu (which had bonds to 1 O)": {"ang": [1.83], "bond_index_ICOBI": [0.41]}, "adsorbate O to surface Cu (which had bonds to 2 O)": {"ang": [2.03], "bond_index_ICOBI": [0.25]}}, "height_of_its_lowest_O_over_the_outermost_O_ang": 0.71, "its_most_changed_bonds_free_and_adsorbed_ang": {"O–H": [[0.973, 0.965]]}, "largest_move_in_the_slab_but_for_H_ang": {"Cu": 0.9}, "shortest_distance_to_its_periodic_images_ang": 11.32}, "parts_of_the_energy_eV": {"straining_the_slab": 0.35, "straining_the_adsorbate": 0.0, "joining_the_two_in_those_shapes": -3.55}, "rVV10's_term_within_the_whole_eV": -0.1, "bader_charges_e": {"net_on_the_adsorbate's_atoms": -0.56, "at_its_closest_bonds_before_and_after": {"surface Cu (which had bonds to 1 O)": [0.32, 0.57], "adsorbate O": [-0.56, -1.13], "surface Cu (which had bonds to 2 O)": [0.65, 0.91]}}, "dipole_of_the_free_adsorbate_debye": 1.64, "shift_of_the_vacuum_level_on_adsorption_eV": -0.01, "moments_muB": {"free_adsorbate": 1.0, "clean_slab": 0.0, "slab_with_the_adsorbate": 1.0, "of_which_on_the_adsorbate_by_hirshfeld": 0.1, "largest_on_an_atom_of_the_slab": {"Cu": 0.41}}, "vibrations": {"about": "Harmonic and unscaled. The slab is fixed but for atoms bonded to the adsorbate (unless 6.5 or more times as heavy as their partner), so some modes are partly the slab's. The zero-point change is with all of it fixed. The adsorbed list has only modes with over 12% of their kinetic energy on the adsorbate. Modes against the surface are rough, and those under 100 cm⁻¹ aren't listed.", "free_per_cm": [3716], "adsorbed_per_cm": [3765, 754, 603, 556, 306, 212, 166], "change_of_zero_point_energy_on_adsorption_eV": 0.14}, "other_relaxed_structures": [{"binding": "Its O is bonded to 2 Cu of the surface.", "closest_bonds": ["adsorbate O to surface Cu (which had bonds to 1 O), 1.82 Å", "adsorbate O to surface Cu (which had bonds to 2 O), 2.05 Å"], "energy_from_the_same_zero_eV": -3.14}, {"binding": "Its O is bonded to 3 Cu of the surface.", "closest_bonds": ["adsorbate O to surface Cu (which had bonds to 1 O), 1.92 Å", "adsorbate O to surface Cu (which had bonds to 2 O), 2.18 Å"], "energy_from_the_same_zero_eV": -3.08}], "structure": {"about": "In Å, from the slab's nearest atom, with z along the outward normal.", "cell_ang": [[11.965, 0.0, 0.0], [-5.982, 10.362, 0.0], [0.0, 0.0, 26.0]], "adsorbate": ["O -0.34 -1.00 1.49", "H -0.96 -0.58 2.10"], "nearest_atoms_of_the_slab": ["Cu 0.00 0.00 0.00", "Cu -1.39 -2.27 0.29", "O -3.07 -1.75 0.82", "O 0.19 -3.10 -0.28", "Cu 1.85 -2.34 0.04", "Cu -3.17 -0.10 0.11", "Cu -1.36 2.40 0.29", "O 0.25 0.66 -1.70", "O -2.96 1.70 -0.29", "O 3.42 -1.73 0.69"]}}, "orbital_levels_from_the_vacuum_eV": {"about": "A thin slab's edges differ from a thick crystal's, and may be those of either face. An empty level within 1.2 eV of the vacuum is left out.", "r²SCAN+rVV10": {"clean_slab_over_the_whole_zone": {"highest_filled": -5.16, "lowest_empty": -4.29}, "free_adsorbate": {"highest_filled": -7.69, "lowest_empty": -5.34}, "with_the_adsorbate_on_the_mesh": {"highest_filled": -5.14, "lowest_empty": -4.86, "shares_of_those_on_the_adsorbate": [0.01, 0.09]}}, "HSE06": {"clean_slab_over_the_whole_zone": {"highest_filled": -5.8, "lowest_empty": -3.76}, "free_adsorbate": {"highest_filled": -8.82, "lowest_empty": -4.72}, "with_the_adsorbate_on_the_mesh": {"highest_filled": -5.68, "lowest_empty": -4.44, "shares_of_those_on_the_adsorbate": [0.01, 0.11]}}}, "notes_on_the_results": {"doubts": ["With the adsorbate the slab has little or no gap in r²SCAN+rVV10, so the energy may depend more than usual on the cell, the mesh and the functional.", "An atom of the slab more than 5 Å from the adsorbate moved by 0.8 Å, so the value may depend on the size of the cell."]}, "runs_below": "They are those on the slab with its adsorbate, and any that ran out of memory. The references' had like inputs, and are left out with their warnings. The first steps were stopped after six on purpose, which the DFT code can call a failure.", "run_times": ["search for poses with the learned potential PET-MAD-S 1.6.0 and D3 (98 atoms): 418 s on 16 vCPUs (Intel Xeon).", "r²SCAN+rVV10 first steps from several poses in the DFT code, 3 runs (98 atoms): 226 to 555 s each on 8 vCPUs (AMD EPYC).", "r²SCAN+rVV10 relaxation, 4 runs (98 atoms): 67 to 247 s each on 8 vCPUs (AMD EPYC).", "r²SCAN+rVV10 forces at displaced structures, for vibrations, in the DFT code (98 atoms): 1,329 s on 8 vCPUs (AMD EPYC).", "r²SCAN+rVV10 single point, 3 runs (98 atoms): 208 to 309 s each on 8 vCPUs (AMD EPYC, Intel Xeon).", "rev-vdW-DF2 and RPBE single points (98 atoms): 206 s on 8 vCPUs (AMD EPYC).", "HSE06 single point (98 atoms): 28 s on one H200.", "r²SCAN+rVV10 single point (98 atoms): 902 s on 32 vCPUs (Intel Xeon)."]}